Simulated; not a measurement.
{"formula": "Sr2ZnP2", "space_group": "Cmc2_1", "property": "second-order optical susceptibility", "method": {"name": "r²SCAN perturbation theory to third order, for the electrons at low frequency with the ions held, on the structure from r²SCAN+rVV10", "program": "The DFT code, with our own scripts for the figures over directions", "known_error": "In our tests on CdTe, ZnGeP₂, GaAs and ZnO, whose gaps in r²SCAN are under 1.5 eV, the largest entries were 1.2, 1.2, 1.35 and 3.2 times those measured with infrared light (ZnO's by Zu et al., arXiv:2304.14532), and a smaller entry was far rougher."}, "notes": ["The response has local fields but no excitons, and keeps r²SCAN's own gap, which is about 1.2 eV on its k-mesh, though a mesh can miss the band edges.", "d is half of χ⁽²⁾, in Voigt's notation with x, y and z along a, b and c. Symmetry, and Kleinman's at low frequency, gives the entries that aren't listed, and all change sign in the inverted crystal.", "A powder's d is Kurtz and Perry's root mean square over orientations, which ignores phase matching. The largest d is a size, without its sign.", "The remaining notes are on the crystal's structure and ground state.", "The gap in r²SCAN+rVV10 is typically 20 to 30% too narrow, by our tests."], "values": {"powder_d_pm_per_V": 5.45, "largest_d_with_pump_and_harmonic_polarised_alike_pm_per_V": 10.4, "light_polarised_for_that_d": "along c", "d_pm_per_V": {"d33": -10.4, "d32": 6.62, "d31": -0.58}, "refractive_indices_for_light_polarised": {"along a": 2.9, "along b": 2.823, "along c": 2.898}, "miller_ratio_pm_per_V": 0.014}, "structure": {"cell": {"a": 4.197, "b": 16.093, "c": 7.395}, "sites": [["Sr", "4a", 0, 0.0348, 0], ["Sr", "4a", 0, 0.2064, 0.3281], ["Zn", "4a", 0, 0.4054, 0.1412], ["P", "4a", 0, 0.165, 0.7215], ["P", "4a", 0, 0.4385, 0.7982]], "relaxed_in": "r²SCAN+rVV10", "starting_structure": "a calculated one from the Alexandria database"}, "ground_state": {"method": "r²SCAN+rVV10", "program": "dft", "energy_above_hull_meV_per_atom": 0, "magnetic_order": "none"}, "notes_on_the_results": {"notes": ["Miller's ratio is the powder's d over the cube of the mean linear susceptibility. The run bounds its own numerical error at 0.02 pm/V in an entry of d."]}, "run_times": {"this_property": ["r²SCAN DFPT Raman tensors and χ⁽²⁾ with their ground state (10 atoms, 108 k-points, 847-point k-mesh for the density and further k-points of its own for the field's response): 6.3 min on 16 vCPUs (AMD EPYC)."]}}